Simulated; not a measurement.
{"material": "amorphous SiO₂/largely crystalline HfO₂ with an oxide layer of 75% Ta and 25% P", "family": "dipole layers between amorphous silica and largely crystalline hafnia", "design": {"dopant": "Ta", "codopant": "P", "share": 25}, "added_cations_1e14_per_cm2": {"P": 1.81, "Ta": 5.44}, "method": "Learned potentials made this structure. NEP89 quenched the two films, and PET-MAD relaxed them, and then, with every mass set to 25 u, melted the middle of the stack at 5000 K, held it at 3200 K for 4.5 ps, cooled it to 1400 K in 9 ps and then to 100 K, and relaxed it. r²SCAN at 500 eV (PAW, Γ point, dipole correction) then relaxed it for up to 12 steps, towards 0.12 eV/Å. Atoms tagged 0 stayed where the potentials put them, and those tagged 2 moved as one body. The undoped stacks' and crystalline oxides' values were calculated beforehand in the DFT code, with the same PAW files. A threshold shift is the vacuum step of a blank, which is the same stack with a layer of HfO₂, less this stack's. In trials with P alone, no chain of bonds joined the silica to the hafnia in 3 of 16 cells. The shift of such a cell is that of two separate faces with the oxide between them, and not of a bonded gate stack.", "check_against_measurements": "This method missed its check: for six elements, differences between mean shifts were 0.32 V off, where 0.25 was allowed and predicting no change gives 0.44. That supports a large change's direction, and not its size. The other quantities are unchecked.", "limits": "There is no silicon channel, gate metal or fixed charge, and the layer was put at the interface by hand. The potentials have no explicit long-range electrostatics. PET-MAD's energies favour large dipoles more than r²SCAN's do, so it probably exaggerates differences between layers. The slab's free faces can set its gap. The melt's height is fixed by an assumed volume for each oxide, which the added thickness mostly repeats.", "note": "This is one small glass. Its step scatters from glass to glass by 0.6 to 1.2 V, depending on the layer, so only the mean of many is a prediction. A state's shares are as the DFT code divides it among the atoms, and another division would give other shares.", "zero_of_the_shifts": "The blank only adds HfO₂ to HfO₂, which should shift nothing, yet its vacuum step lies 0.26 ± 0.05 V from that of the stack with no layer, for an unknown cause. So the zero of these shifts is unsure by about that much, and those from the blank were mostly more negative than the measured ones. This layer's mean shift is negative from the blank and positive from the stack with no layer, so the calculation doesn't show which way it moves a threshold.", "threshold_shift_of_all_cells_V": {"mean": -0.209, "standard_error": 0.077, "cells": 125, "mean_from_the_stack_with_no_layer": 0.042}, "r2SCAN": {"vacuum_step_hafnia_less_silica_eV": -0.765, "slab_gap_eV": 3.758, "highest_filled_state_shares": {"Si": 0.0, "O": 0.95, "Hf": 0.05, "Ta": 0.0, "P": 0.0}, "lowest_empty_state_shares": {"Si": 0.02, "O": 0.33, "Hf": 0.01, "Ta": 0.63, "P": 0.0}, "threshold_shift_V": -0.851, "largest_force_left_eV_per_angstrom": 0.089, "dopants": {"P": {"effective_coordination_number": 3.97, "oxygen_bond_angstrom": 1.539, "share_of_its_oxygens_on_Si": 0.0, "share_of_its_oxygens_on_Hf": 0.62}, "Ta": {"effective_coordination_number": 4.78, "oxygen_bond_angstrom": 1.915, "share_of_its_oxygens_on_Si": 0.44, "share_of_its_oxygens_on_Hf": 0.24}}, "Si_O_Si_bridges": 42, "oxygens_on_one_Si": 12, "O_O_bonds": 0}, "structure_from_the_learned_potentials": {"cell_angstrom": [10.5, 10.5, 30.0], "elements": "Si O Si O O O O O O Si O O O O Si Si O Si O Si O O O O Si O Si Si O O Si O O Si Si Si O O O Si O Si O O O Si Si Si Si O O O O O O O O O O O Si Si O O Si O O Si O O O O Hf O O O O O O O O O O O Hf Hf Hf O Hf O O O O O Hf Hf O O Hf O Hf O O O Hf O O O O Hf Hf O O Hf O O O O Hf Hf O O Hf Hf O O Hf O O Hf O O O Hf Hf O O O Hf O Hf O Hf O O O O O Ta Ta O O O Ta Ta O O O O Ta O Ta O O O O O O P O P O", "tags": "1110101011001010111000011000011000001001101011011110011011100010000111001111212221121112122211122121222212112221222121112112111221111221122122221111111111111111111111111111", "positions_angstrom": [[0.456, 1.192, 12.04], [1.391, 3.228, 10.448], [3.243, 1.193, 13.391], [9.895, 1.526, 6.2], [7.282, 5.596, 14.372], [2.95, 8.216, 5.478], [4.44, 2.152, 12.828], [3.954, 6.67, 8.903], [10.213, 5.583, 11.082], [1.158, 4.803, 10.842], [7.539, 0.433, 5.432], [5.524, 9.154, 5.403], [10.252, 7.725, 12.562], [8.316, 4.594, 7.844], [6.334, 8.276, 13.122], [4.426, 3.384, 8.726], [2.596, 4.37, 14.797], [6.926, 5.322, 8.38], [2.009, 4.911, 12.214], [0.412, 2.685, 6.743], [1.203, 8.597, 7.39], [1.874, 0.763, 8.368], [1.94, 2.366, 6.327], [6.261, 6.66, 7.632], [6.999, 0.244, 11.346], [10.326, 4.081, 6.178], [7.068, 9.426, 5.874], [8.041, 10.284, 8.473], [0.317, 2.795, 8.372], [5.944, 8.079, 9.757], [2.906, 5.295, 13.48], [9.375, 7.399, 7.424], [2.1, 6.208, 6.973], [9.219, 7.242, 5.806], [4.06, 9.236, 6.133], [2.875, 1.327, 7.178], [10.132, 2.38, 12.803], [3.12, 4.274, 8.398], [8.546, 5.795, 5.481], [6.898, 7.105, 10.654], [6.342, 3.662, 11.981], [1.636, 7.568, 6.2], [6.275, 6.981, 12.137], [5.764, 4.244, 8.373], [7.111, 5.687, 9.936], [5.26, 2.573, 11.472], [8.265, 1.59, 6.309], [5.142, 7.645, 8.41], [9.921, 7.212, 11.03], [4.308, 3.14, 10.316], [7.775, 10.213, 10.04], [0.289, 7.352, 5.273], [3.415, 0.221, 6.134], [6.283, 9.566, 12.17], [10.4, 10.298, 12.581], [9.588, 9.929, 8.137], [8.379, 7.666, 10.857], [3.617, 10.135, 13.445], [7.93, 1.028, 12.388], [7.849, 1.303, 7.888], [10.303, 8.498, 8.187], [2.657, 5.803, 8.447], [1.652, 5.815, 9.677], [7.112, 9.356, 7.506], [8.732, 4.411, 6.3], [4.313, 8.902, 7.684], [8.168, 8.371, 5.272], [1.097, 1.919, 9.422], [0.286, 0.993, 10.443], [0.071, 7.991, 9.733], [4.19, 2.051, 7.824], [7.878, 3.098, 5.807], [10.136, 7.341, 17.638], [3.869, 6.723, 18.477], [9.25, 6.043, 18.948], [5.539, 9.847, 16.774], [0.738, 4.213, 24.727], [9.035, 0.61, 18.829], [4.24, 4.214, 24.727], [0.74, 9.463, 24.728], [9.492, 1.804, 22.718], [4.284, 0.555, 21.071], [9.862, 8.577, 19.246], [7.74, 9.462, 24.727], [6.175, 6.977, 20.547], [7.893, 9.513, 19.009], [4.314, 4.712, 19.143], [4.241, 9.462, 24.727], [2.352, 6.87, 20.187], [5.991, 9.78, 22.908], [5.988, 1.806, 22.718], [9.491, 9.779, 22.907], [10.02, 3.405, 19.795], [7.747, 8.316, 20.681], [1.281, 3.559, 18.823], [2.489, 8.312, 24.298], [4.237, 7.022, 24.665], [2.474, 4.674, 19.936], [9.491, 3.062, 24.3], [6.185, 0.634, 18.749], [4.24, 5.647, 23.197], [7.742, 4.213, 24.728], [7.742, 7.021, 24.668], [4.242, 1.772, 24.674], [9.459, 7.17, 20.654], [2.49, 4.531, 22.909], [2.356, 8.804, 20.144], [2.958, 1.68, 14.917], [9.491, 4.526, 22.905], [5.99, 3.062, 24.301], [9.491, 8.311, 24.299], [7.71, 0.42, 21.046], [0.74, 7.02, 24.672], [4.242, 0.4, 23.202], [2.484, 7.058, 22.714], [4.328, 6.091, 20.922], [0.741, 1.772, 24.673], [8.097, 8.239, 17.421], [8.083, 4.423, 19.395], [7.797, 7.144, 15.653], [2.492, 1.81, 22.719], [6.284, 5.451, 19.132], [9.428, 1.547, 20.499], [2.49, 3.064, 24.302], [0.649, 0.549, 21.058], [9.226, 5.674, 16.285], [2.506, 0.25, 20.176], [5.992, 4.53, 22.909], [5.991, 7.055, 22.716], [6.004, 1.616, 20.632], [7.852, 5.786, 21.075], [1.862, 1.755, 18.983], [7.64, 2.877, 20.515], [7.742, 0.397, 23.2], [0.74, 5.649, 23.198], [5.183, 3.966, 15.491], [4.972, 3.034, 19.78], [7.74, 1.771, 24.67], [0.742, 0.399, 23.201], [1.303, 6.796, 18.407], [7.742, 5.646, 23.198], [9.494, 7.055, 22.716], [5.99, 8.312, 24.297], [2.491, 9.783, 22.91], [5.073, 8.133, 14.101], [0.675, 6.217, 21.088], [8.268, 3.731, 17.475], [2.62, 6.871, 13.777], [8.693, 1.82, 13.942], [10.065, 9.03, 13.958], [3.317, 8.385, 16.264], [4.488, 5.112, 13.232], [9.802, 7.964, 15.598], [6.138, 4.297, 13.796], [4.802, 8.021, 17.49], [9.345, 3.305, 15.221], [2.006, 1.394, 12.407], [9.129, 0.215, 14.772], [5.928, 6.997, 16.5], [3.19, 8.535, 14.426], [3.117, 3.933, 17.574], [3.605, 3.175, 15.919], [7.036, 2.651, 14.316], [7.726, 8.346, 14.016], [5.846, 8.407, 19.106], [4.69, 1.754, 17.004], [3.794, 10.318, 18.409], [0.286, 3.947, 17.095], [9.39, 4.121, 16.496], [5.887, 1.26, 10.791], [5.007, 0.449, 17.712], [1.341, 9.163, 14.492]]}, "structure_after_r2SCAN": {"cell_angstrom": [10.5, 10.5, 30.0], "elements": "Si O Si O O O O O O Si O O O O Si Si O Si O Si O O O O Si O Si Si O O Si O O Si Si Si O O O Si O Si O O O Si Si Si Si O O O O O O O O O O O Si Si O O Si O O Si O O O O Hf O O O O O O O O O O O Hf Hf Hf O Hf O O O O O Hf Hf O O Hf O Hf O O O Hf O O O O Hf Hf O O Hf O O O O Hf Hf O O Hf Hf O O Hf O O Hf O O O Hf Hf O O O Hf O Hf O Hf O O O O O Ta Ta O O O Ta Ta O O O O Ta O Ta O O O O O O P O P O", "tags": "1110101011001010111000011000011000001001101011011110011011100010000111001111212221121112122211122121222212112221222121112112111221111221122122221111111111111111111111111111", "positions_angstrom": [[0.439, 1.026, 12.036], [1.42, 3.185, 10.444], [3.212, 1.03, 13.379], [9.895, 1.526, 6.2], [7.25, 5.381, 14.41], [2.95, 8.216, 5.478], [4.385, 2.042, 12.832], [3.954, 6.67, 8.903], [10.213, 5.518, 11.046], [1.176, 4.757, 10.859], [7.539, 0.433, 5.432], [5.524, 9.154, 5.403], [10.305, 7.596, 12.574], [8.316, 4.594, 7.844], [6.342, 8.13, 13.149], [4.426, 3.384, 8.726], [2.575, 4.21, 14.851], [6.925, 5.318, 8.374], [1.981, 4.822, 12.266], [0.412, 2.685, 6.743], [1.203, 8.597, 7.39], [1.874, 0.763, 8.368], [1.94, 2.366, 6.327], [6.259, 6.659, 7.628], [6.989, 0.133, 11.363], [10.326, 4.081, 6.178], [7.068, 9.426, 5.874], [8.041, 10.284, 8.473], [0.317, 2.795, 8.372], [5.949, 8.048, 9.772], [2.893, 5.143, 13.545], [9.375, 7.399, 7.424], [2.1, 6.208, 6.973], [9.219, 7.242, 5.806], [4.06, 9.236, 6.133], [2.875, 1.327, 7.178], [10.169, 2.224, 12.842], [3.12, 4.274, 8.398], [8.546, 5.795, 5.481], [6.902, 7.061, 10.666], [6.336, 3.499, 12.012], [1.636, 7.568, 6.2], [6.254, 6.865, 12.129], [5.764, 4.244, 8.373], [7.134, 5.663, 9.925], [5.228, 2.448, 11.479], [8.265, 1.59, 6.309], [5.146, 7.641, 8.418], [9.928, 7.15, 11.031], [4.337, 3.083, 10.309], [7.763, 10.162, 10.031], [0.289, 7.352, 5.273], [3.415, 0.221, 6.134], [6.34, 9.432, 12.207], [10.362, 10.138, 12.566], [9.588, 9.929, 8.137], [8.382, 7.617, 10.914], [3.645, 9.992, 13.475], [7.946, 0.923, 12.371], [7.849, 1.303, 7.888], [10.303, 8.498, 8.187], [2.657, 5.803, 8.447], [1.706, 5.797, 9.727], [7.112, 9.356, 7.506], [8.732, 4.411, 6.3], [4.313, 8.902, 7.684], [8.168, 8.371, 5.272], [1.078, 1.896, 9.426], [0.244, 0.96, 10.425], [0.051, 7.958, 9.728], [4.19, 2.051, 7.824], [7.878, 3.098, 5.807], [10.117, 7.092, 17.7], [3.843, 6.453, 18.528], [9.217, 5.775, 19.001], [5.504, 9.583, 16.854], [0.703, 3.909, 24.798], [9.011, 0.333, 18.901], [4.204, 3.91, 24.798], [0.704, 9.158, 24.799], [9.456, 1.5, 22.789], [4.257, 0.245, 21.147], [9.811, 8.303, 19.323], [7.704, 9.157, 24.798], [6.148, 6.681, 20.611], [7.871, 9.236, 19.097], [4.285, 4.423, 19.202], [4.205, 9.158, 24.798], [2.328, 6.581, 20.275], [5.955, 9.475, 22.979], [5.953, 1.502, 22.789], [9.455, 9.475, 22.978], [9.983, 3.12, 19.847], [7.712, 8.008, 20.755], [1.248, 3.285, 18.892], [2.453, 8.008, 24.369], [4.201, 6.718, 24.736], [2.442, 4.397, 19.992], [9.455, 2.758, 24.371], [6.127, 0.399, 18.804], [4.205, 5.343, 23.268], [7.706, 3.909, 24.799], [7.707, 6.716, 24.739], [4.206, 1.468, 24.746], [9.428, 6.878, 20.721], [2.454, 4.227, 22.98], [2.339, 8.518, 20.25], [2.852, 1.513, 14.892], [9.455, 4.222, 22.976], [5.955, 2.758, 24.372], [9.455, 8.007, 24.37], [7.672, 0.118, 21.103], [0.704, 6.716, 24.743], [4.206, 0.096, 23.273], [2.449, 6.754, 22.785], [4.302, 5.792, 20.981], [0.705, 1.467, 24.744], [8.083, 7.979, 17.468], [8.061, 4.142, 19.45], [7.801, 6.932, 15.682], [2.456, 1.505, 22.791], [6.253, 5.152, 19.194], [9.391, 1.268, 20.568], [2.454, 2.76, 24.373], [0.608, 0.251, 21.133], [9.224, 5.444, 16.32], [2.472, -0.034, 20.263], [5.956, 4.226, 22.981], [5.955, 6.751, 22.787], [5.963, 1.33, 20.701], [7.83, 5.481, 21.138], [1.84, 1.497, 19.085], [7.604, 2.584, 20.554], [7.706, 0.093, 23.271], [0.704, 5.345, 23.269], [5.145, 3.682, 15.521], [4.909, 2.753, 19.882], [7.704, 1.466, 24.741], [0.706, 0.095, 23.272], [1.258, 6.547, 18.505], [7.707, 5.342, 23.269], [9.458, 6.751, 22.787], [5.954, 8.008, 24.369], [2.456, 9.479, 22.982], [5.08, 7.993, 14.125], [0.64, 5.92, 21.154], [8.266, 3.489, 17.509], [2.63, 6.722, 13.86], [8.726, 1.631, 13.962], [10.097, 8.867, 14.002], [3.32, 8.172, 16.305], [4.473, 4.938, 13.292], [9.809, 7.758, 15.616], [6.113, 4.076, 13.847], [4.792, 7.745, 17.545], [9.365, 3.082, 15.265], [2.013, 1.177, 12.333], [9.129, 0.012, 14.794], [5.92, 6.753, 16.523], [3.213, 8.388, 14.479], [3.084, 3.669, 17.626], [3.542, 2.946, 15.95], [7.059, 2.443, 14.338], [7.72, 8.128, 14.052], [5.831, 8.115, 19.163], [4.596, 1.468, 17.036], [3.748, 10.053, 18.491], [0.278, 3.713, 17.154], [9.39, 3.895, 16.542], [5.818, 1.101, 10.835], [4.949, 0.188, 17.776], [1.355, 9.063, 14.527]]}, "run_times": ["melt and quench of 2 cells with the learned potential PET-MAD, 64 runs (172 atoms): 3,131 to 8,071 s each on 4 vCPUs (AMD EPYC).", "r²SCAN relaxation, 128 runs (172 atoms): 114 to 1,486 s each on 16 vCPUs (AMD EPYC, Intel Xeon).", "HSE06 single point, 4 runs (172 atoms): 612 to 1,026 s each on 16 vCPUs (AMD EPYC, Intel Xeon)."]}